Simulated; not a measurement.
{"formula": "Zr2NiSi", "space_group": "P2_1/m", "property": "electron–phonon coupling and superconductivity", "method": {"name": "Harmonic phonons and their coupling to the electrons by linear response in r²SCAN, without spin–orbit coupling, and then the isotropic Eliashberg equations, with an assumed μ* of 0.13, the conventional value (arXiv:cond-mat/9604124), which we take at the phonons' root mean square energy", "program": "dft", "known_error": "In our tests on 39 superconductors it gave 0.3 to 5.5 times the measured transition temperature, and typically 1.3 times, on 20 its λ was typically 1.5 times the value inferred from experiment, and a few metals that hardly superconduct, or don't, got transitions of up to 12 K."}, "notes": ["The mesh of phonons stands for a supercell 13 Å wide. The electrons' smearing of 0.4 eV, with which the phonons were calculated, can hide a weak charge-density wave. For the sums over the Fermi surface, the phonons and their coupling were interpolated onto a much denser mesh.", "Spin fluctuations are left out, and if they are strong here they would lower the transition, or remove it.", "In our test, V and two compounds of Ni got three to five times their measured transitions, and other crystals that are rich in V, Cr or Ni may too.", "Our own script gets the gap at 0 K, which is Δ and not 2Δ, from the isotropic transition by Mitrović's fit, the coherence length from that gap, and the penetration depth from λ and the plasma energy, as means over directions for a crystal without defects."], "caution": "Some of these results are doubtful; see the notes after them.", "structure": {"cell": {"a": 5.374, "b": 3.695, "c": 7.537, "beta": 110.97}, "sites": [["Zr", "2e", 0.2109, 0.25, 0.4368], ["Zr", "2e", 0.2132, 0.25, 0.9178], ["Ni", "2e", 0.6429, 0.25, 0.2928], ["Si", "2e", 0.6504, 0.25, 0.7893]], "relaxed_in": "r²SCAN", "starting_structure": "a calculated one from the Alexandria database"}, "values": {"electron_phonon_coupling_lambda": 0.53, "lambda_by_the_element_that_moves": {"Zr": 0.33, "Ni": 0.14, "Si": 0.07}, "three_lowest_branches_share_of_lambda_percent": 24, "most_strongly_coupled_share_of_the_zone_that_gives_half_of_lambda_percent": 46, "superconducting_temperature_K": 1.9, "superconducting_temperature_at_other_mu_star_K": {"0.10": 3.0, "0.16": 1.0}, "superconducting_temperature_anisotropic_K": 1.8, "superconducting_temperature_by_mcmillans_formula_K": 2.1, "superconducting_temperature_by_allen_and_dynes_formula_K": 2.1, "superconducting_gap_meV": 0.28, "gap_spread_percent": 39, "london_penetration_depth_nm": 74, "coherence_length_nm": 150, "sommerfeld_coefficient_with_phonon_enhancement_mJ_per_K2_per_mol_of_formula_units": 11, "states_of_both_spins_at_fermi_level_per_eV_per_atom": 0.75, "plasma_energy_eV": 3.3, "root_mean_square_fermi_speed_1e6_m_per_s": 0.31, "coupling_weighted_logarithmic_mean_phonon_energy_meV": 18, "coupling_weighted_root_mean_square_phonon_energy_meV": 21, "lambda_times_mean_square_phonon_energy_meV2": 230, "phonon_energy_below_which_half_of_lambda_lies_meV": 18, "highest_phonon_energy_meV": 44}, "ground_state": {"method": "r²SCAN", "program": "dft", "energy_above_hull_meV_per_atom": 47, "magnetic_order": "none"}, "notes_on_the_results": {"notes": ["The density of states is averaged over much less than 0.1 eV, and a mean over that range differs from it.", "The anisotropic transition temperature is from equations that let the gap vary over the Fermi surface, and follow the density of states away from the Fermi level. At a quarter of that temperature, the middle 90% of the states at the Fermi level have gaps of 0.23 to 0.33 meV, a spread of 39% of their mean.", "With an eighth of the points on the mesh for the Fermi surface, λ comes out within 1%, and the transition within 0.1 K. The full mesh's density of states is within 3% of the converged one. The phonons' own mesh wasn't refined. At q = (0, 0, 0.5), q = (0, 0.5, 0.5), q = (0.5, 0, 0), q = (0.5, 0, −0.5), q = (0.5, 0.5, 0) and q = (0.5, 0.5, −0.5) in the reciprocal axes of the cell that is given, where a distortion would double the primitive cell, the phonons are merely interpolated, so an instability there could be missed."]}, "run_times": {"this_property": ["r²SCAN single point, 2 runs (8 atoms): 26 s (72 k-points) and 26 s (630 k-points) on 4 vCPUs.", "r²SCAN relaxation (8 atoms, 270 k-points, 3 steps): 22 s on 4 vCPUs (Intel Xeon 6975P-C).", "r²SCAN DFPT electron–phonon coupling with its ground state, Boltzmann resistivity and Eliashberg equations (8 atoms, 324 k-points, 12-point q-mesh, 6,144-point fine k- and q-mesh): 87 min on 60 vCPUs (Intel Xeon).", "Together these used 87 vCPU-hours."]}}